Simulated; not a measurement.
{"formula": "TiMn2", "space_group": "P6_3/mmc", "property": "altermagnetism and spin splitting", "method": {"name": "r²SCAN", "program": "dft", "known_error": "Its classing of a given order agreed with a second analysis for all 137 antiferromagnets in our tests, so it is as sure as the calculated order and structure."}, "notes": ["The remaining notes are on the crystal's structure and ground state.", "r²SCAN can give a metal moments that are too large, or that the real one lacks, and can choose the wrong order."], "caution": "The crystal's structure or ground state is in some doubt; see the notes after the results.", "structure": {"cell": {"a": 4.985, "c": 7.909}, "sites": [["Ti", "4f", "1/3", "2/3", 0.0696], ["Mn", "2a", 0, 0, 0], ["Mn", "6h", 0.8277, 0.6554, 0.25]], "relaxed_in": "r²SCAN", "starting_structure": "a measured one from the Crystallography Open Database"}, "values": {"is_altermagnet": false, "largest_spin_moment_within_a_sphere_μB": 2.85, "best_other_order_less_best_altermagnet_meV_per_magnetic_atom": -101}, "ground_state": {"method": "r²SCAN", "program": "dft", "energy_above_hull_meV_per_atom": 0, "magnetic_order": "antiferromagnetic"}, "notes_on_the_results": {"notes": ["In the calculated order, spins are opposed in 2/3 of the Mn2–Mn2 pairs at 2.41 Å and in all of the Mn1–Mn2 pairs at 2.47 Å. An element's sites are numbered as they come in the structure. The real crystal's pattern can be another.", "It isn't an altermagnet, since a translation takes one spin's atoms to the other's, which makes the two spins' bands the same at every k-point. Of the orders that were searched, the best altermagnet lies 101 meV per Mn higher. That compares the best order of each sort on the structure and k-points of the search's rougher runs, and so leaves out what each gains by relaxing.", "The remaining notes are on the crystal's structure and ground state.", "Its volume ends 6% larger than in the measured structure from which it began, which is beyond the usual error.", "In its magnetic order, a distortion strains the crystal by up to 1.7% and shifts atoms by up to 0.09 Å, which is averaged out in the structure that is given."]}}